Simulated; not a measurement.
{"formula": "ReIn2H5", "space_group": "I4mm", "property": "electric field gradients and quadrupole couplings", "method": {"name": "r²SCAN+rVV10", "program": "dft", "known_error": "In our tests on 74 crystals, 83 quadrupole couplings of various elements lay typically 10% from the measured ones, and within 25% four times in five, though small ones can be far off."}, "notes": ["The gradients are for atoms at rest. Vzz is the tensor's principal value of largest size. A coupling is the size of eQVzz/h, for the isotope's tabulated quadrupole moment Q (Stone, IAEA, INDC(NDS)-0833, 2021). A site's number counts its element's sites in the structure's order. The gradients are calculated with harder PAW data than usual, which can change the gradients at elements other than Re by about a tenth.", "Spin–orbit coupling is left out, which can move the gradients at and beside Re and In. In our tests it moved some heavy elements' by next to nothing, and Bi's in Bi₂Se₃ by over half.", "Our tests had no ²H.", "The remaining notes are on the crystal's structure and ground state.", "The gap in r²SCAN+rVV10 is typically 20 to 30% too narrow, by our tests."], "structure": {"cell": {"a": 5.148, "c": 8.077}, "sites": [["Re", "2a", 0, 0, 0], ["In", "4b", 0, 0.5, 0.0861], ["H", "2a", 0, 0, 0.2066], ["H", "8c", 0.1899, 0.1899, 0.879]], "relaxed_in": "r²SCAN+rVV10", "starting_structure": "a calculated one from the Alexandria database"}, "values": {"sites": {"Re": {"Vzz_1e21_V_per_m2": -13.3, "asymmetry": 0.0, "Vzz_axis": "along c (towards a neighbouring H)", "isotope": "187Re", "quadrupole_coupling_size_MHz": 623, "highest_NQR_line_MHz": 187}, "In": {"Vzz_1e21_V_per_m2": -55.2, "asymmetry": 0.06, "isotope": "115In", "quadrupole_coupling_size_MHz": 1031, "highest_NQR_line_MHz": 172}, "H1": {"Vzz_1e21_V_per_m2": 1.24, "asymmetry": 0.0, "isotope": "2H", "quadrupole_coupling_size_MHz": 0.086, "highest_NQR_line_MHz": 0.064}, "H2": {"Vzz_1e21_V_per_m2": 1.13, "asymmetry": 0.06, "isotope": "2H", "quadrupole_coupling_size_MHz": 0.078, "highest_NQR_line_MHz": 0.06}}}, "ground_state": {"method": "r²SCAN+rVV10", "program": "dft", "energy_above_hull_meV_per_atom": 45, "magnetic_order": "none"}, "notes_on_the_results": {"notes": ["By Löwdin's projections, Re's d orbitals hold 6.33 electrons, and dxy + dx²−y² − (dxz + dyz)/2 − dz² is +0.01, with z along the axis of Vzz. These counts move charge from anions to cations, so they compare only between sites with like neighbours, and to about 0.03 electron. A positive imbalance makes Vzz more positive, but uneven p orbitals, which aren't counted, often outweigh it."]}, "run_times": {"this_property": ["r²SCAN+rVV10 single point with electric field gradients (8 atoms, 7×7×7 k-mesh, 800 eV cutoff): 25 s on 4 vCPUs (Intel Xeon).", "r²SCAN+rVV10 single point (8 atoms, 7×7×7 k-mesh): 10 s on 4 vCPUs (Intel Xeon).", "Together these used 2.3 vCPU-minutes."]}}